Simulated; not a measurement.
{"formula": "RbV(HPO3)2", "space_group": "Cmc2_1", "property": "Bader charges", "method": {"name": "r²SCAN+U (U = 1 eV on V), with Bader's analysis of the density", "program": "our DFT code", "known_error": "In our tests on over 100 crystals, our DFT code's and VASP's mean charges of an element differed by 0.01 e in the median, and by about 0.3 e at most, in perchlorates, where our DFT code's match a calculation with all the electrons."}, "notes": ["A Bader charge is not an oxidation state: in a salt it's usually smaller, and in an alloy it also counts how the atoms share the space.", "Our own script averages the atoms' charges, and gives any maximum of the density on a bond between two like atoms of a non-metal or metalloid to those atoms.", "The remaining notes are on the crystal's structure and ground state.", "In our tests on oxides, the gap in r²SCAN with a U missed measured ones by 0.5 eV on average, and was about as often too wide as too narrow.", "r²SCAN+U can choose the wrong magnetic order, or give one to a crystal that really has none.", "With a U, an order of the d orbitals can distort a crystal far more than it really does."], "caution": "The crystal's structure or ground state is in some doubt; see the notes after the results.", "structure": {"cell": {"a": 5.333, "b": 9.34, "c": 12.702}, "sites": [["Rb", "4a", 0, 0.1642, 0], ["V", "4a", 0, 0.1682, 0.2944], ["H", "4a", 0, 0.1671, 0.5598], ["H", "4a", 0, 0.498, 0.7391], ["P", "4a", 0, 0.1661, 0.6702], ["P", "4a", 0, 0.4977, 0.8486], ["O", "4a", 0, 0.0095, 0.7011], ["O", "4a", 0, 0.3476, 0.3879], ["O", "8b", 0.2354, 0.4177, 0.8868], ["O", "8b", 0.2377, 0.2461, 0.7015]], "relaxed_in": "r²SCAN+U (U = 1 eV on V)", "starting_structure": "a calculated one from the Materials Cloud three-dimensional crystals database, as copied in the data set Massive Atomic Diversity"}, "values": {"mean_charges_e": {"Rb": 0.9, "V": 2.08, "H": -0.59, "P": 3.68, "O": -1.53}, "mean_basin_volumes_Å3": {"Rb": 25.6, "V": 7.9, "H": 8.9, "P": 3.6, "O": 15.7}}, "ground_state": {"method": "r²SCAN+U", "program": "our DFT code", "energy_above_hull_meV_per_atom": 0, "magnetic_order": "ferromagnetic", "kind_of_order_is_decided_in_this_method": false}, "notes_on_the_results": {"notes": ["The basins leave out 3% of the cell, where the density is under 0.001 electrons per bohr³.", "The remaining notes are on the crystal's structure and ground state.", "The crystal's relaxation began in space group P6_3mc with 24 atoms in the primitive cell, and didn't keep that symmetry.", "The magnetic order is undecided, since the lowest states are too close to rank with confidence.", "The gap depends on the order: in r²SCAN+U and on the same k-points, another state, with opposed spins and no net moment, has a gap that is 0.32 eV wider."]}, "run_times": {"this_property": ["Our DFT code, r²SCAN+U single point with Bader charges (24 atoms, 128 k-points, spin-polarised): 44 s on 16 vCPUs (AMD EPYC)."]}}